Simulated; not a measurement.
{"formula": "K3AcU2Te6", "space_group": "C2/m", "property": "magnetic ground state among collinear orders", "method": {"name": "r²SCAN+rVV10", "program": "dft", "known_error": "On compounds of Ce, Yb and the actinides in our tests, it told rightly whether a magnet has a net moment or is an antiferromagnet in 29 of 41, and gave moments to 30 of 43 that have no magnetic order."}, "notes": ["The moments are spins alone, and a site's is that within a sphere whose radius is about 0.4 of its atom's shortest bond.", "A label such as Te2 counts that element's sites, in the structure's order.", "The values with spin–orbit coupling rest on a further run, with no atom moved and the spins started along c. All the others leave it out. A small change in an actinide's spin doesn't show that the coupling matters little.", "A partly filled 5f shell has several states in r²SCAN, and a calculation can end in one that is up to 0.1 eV per atom above the lowest, with another gap and another ranking of the magnetic orders.", "The moments on uranium are the spins alone, without the orbital moment, which opposes the spin and is usually as large or larger. The real moments on uranium, and their order, may be quite different, or they may vanish.", "The ground state's two gaps alone don't show whether spin–orbit coupling has inverted the bands.", "With spin–orbit coupling a gap in r²SCAN+rVV10 is usually too narrow, unless the bands are inverted, so it needn't be nearer the real one than the gap without."], "caution": "Some of these results are doubtful; see the notes after them.", "values": {"magnetic_order": "ferromagnetic", "kind_of_order_is_decided_in_this_method": false, "net_moment_μB_per_formula_unit": 6.0, "magnetisation_T": 0.15, "site_moments_μB": {"U": 2.84, "Te2": -0.03}, "with_spin_orbit": {"sizes_of_spin_moments_μB": {"U": 2.71}, "net_spin_moment_μB_per_formula_unit": 5.78}, "without_it_on_the_same_k_points": {"sizes_of_spin_moments_μB": {"U": 2.84}, "net_spin_moment_μB_per_formula_unit": 6.0}, "list_of_orders": [{"order": "parallel spins", "energy_meV_per_magnetic_atom": 0}, {"order": "spins opposed in none of the U–U pairs at 4.67 Å, none at 4.69 Å and all at 8.54 Å", "energy_meV_per_magnetic_atom": 0.1}, {"order": "spins opposed in half of the U–U pairs at 4.67 Å, none at 4.69 Å and half at 8.54 Å", "energy_meV_per_magnetic_atom": 2.7}, {"order": "spins opposed in none of the U–U pairs at 4.67 Å, all at 4.69 Å and none at 8.54 Å", "energy_meV_per_magnetic_atom": 2.8}, {"order": "spins opposed in all of the U–U pairs at 4.67 Å, none at 4.69 Å and none at 8.54 Å", "energy_meV_per_magnetic_atom": 4.8}]}, "structure": {"cell": {"a": 8.1, "b": 14.03, "c": 8.544, "beta": 108.45}, "sites": [["K", "2a", 0, 0, 0], ["K", "4g", 0, 0.3364, 0], ["Ac", "2d", 0, 0.5, 0.5], ["U", "4h", 0, 0.1671, 0.5], ["Te", "4i", 0.2291, 0, 0.7207], ["Te", "8j", 0.2463, 0.3279, 0.7217]], "relaxed_in": "r²SCAN+rVV10", "starting_structure": "a calculated one from the Alexandria database"}, "ground_state": {"method": "r²SCAN+rVV10", "program": "dft", "energy_above_hull_meV_per_atom": 5}, "notes_on_the_results": {"notes": ["By their coarse meshes of k-points, the list's energies can be several meV off.", "The magnetic order is undecided, since the lowest states are too close to rank with confidence. One of them has opposed spins and no net moment, and the values are for another.", "This is the lowest state found from 11 collinear starts. The list's distances and energies, per U, are from rougher runs with fewer k-points, on the structure relaxed from parallel spins. With the full k-points, and relaxed only where that promised a gain, the best other state lies 0.2 meV per U higher. The gap depends on the order: in r²SCAN+rVV10 and on the same k-points, another state, with opposed spins and no net moment, has a gap that is 0.10 eV wider. In the rougher runs, an opposed order at +2.8 meV per U has a gap in r²SCAN+rVV10 that is 0.17 eV wider than parallel spins'. The list leaves out further states, from +2.8 up.", "In r²SCAN+rVV10, a gap as narrow as this crystal's is often half the real one, or less.", "A run with spin–orbit coupling can settle in several states, so it was started both afresh and from the saved density of a run without the coupling. The start from the density gives the values with the coupling, since it ended 13 meV per uranium atom below the fresh start, which had a gap of 0.20 eV. These starts can't rule out a still lower state. Each run that read the density was on the DFT code, and its time includes a repeat of the run that saved it."]}}